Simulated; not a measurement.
{"formula": "MgZnTe2", "space_group": "Pmn2_1", "property": "band gap", "method": {"name": "HSE06, without phonons or spin–orbit coupling, but for the values that name the coupling", "program": "dft", "known_error": "In our tests on 150 semiconductors to which it gave 1 to 4 eV, HSE06 missed the measured gap by 0.3 eV on average, and was up to about 1 eV too narrow in ionic ones."}, "notes": ["The change that spin–orbit coupling makes to the gap is from HSE06 made self-consistent with it.", "In our tests on 16 gaps under 4 eV, HSE06 with the coupling was 0.2 eV narrower than measured on average, and it can be 1 eV narrower in an ionic crystal."], "caution": "The crystal's structure or ground state is in some doubt; see the notes after the results.", "structure": {"cell": {"a": 4.396, "b": 7.728, "c": 7.226}, "sites": [["Mg", "2a", 0, 0.086, 0], ["Zn", "2a", 0, 0.4233, 0.4981], ["Te", "2a", 0, 0.0997, 0.617], ["Te", "2a", 0, 0.4262, 0.1305]], "relaxed_in": "r²SCAN+rVV10", "starting_structure": "a calculated one from the Alexandria database"}, "values": {"band_gap_eV": 2.69, "gap_type": "direct", "valence_top_at": "Γ", "conduction_bottom_at": "Γ", "least_direct_gap_eV": 2.69, "band_gap_with_spin_orbit_eV": 2.4, "least_direct_gap_with_spin_orbit_eV": 2.4}, "ground_state": {"method": "r²SCAN+rVV10", "program": "dft", "energy_above_hull_meV_per_atom": 21, "band_gap_eV": 2.29, "band_gap_with_spin_orbit_eV": 2.04, "magnetic_order": "none"}, "notes_on_the_results": {"notes": ["The remaining notes are on the crystal's structure and ground state.", "Another structure of this formula, one from Alexandria in space group I-42d, lies 5 meV per atom below the crystal."]}, "run_times": {"this_property": ["HSE06 single point with band energies (8 atoms, 54 k-points, bands at 4 k-points): 30 s on 16 vCPUs (AMD EPYC).", "HSE06 single point (8 atoms, 16 k-points): 9 s on 16 vCPUs (AMD EPYC).", "HSE06+SOC single point (8 atoms, 16 k-points): 60 s on 16 vCPUs (AMD EPYC).", "Together these used 26 vCPU-minutes."]}}